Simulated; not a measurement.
{"material": "amorphous Ga₀.₆Er₀.₄O₁.₀₉N₀.₂₇ on 4H-SiC", "family": "amorphous insulators on GaN and silicon carbide", "design": {"channel": "4H-SiC", "host": "Ga", "guest": "Er", "share": 0.4, "nitrogen": 0.2}, "what": "one periodic stack of amorphous Ga₀.₆Er₀.₄O₁.₀₉N₀.₂₇ and 4H-SiC(0001), with two interfaces", "formula": "Er18Ga27C120H24N15O57Si120", "method": "Quenched from the melt with the learned potential PET-MAD, and partly relaxed in r²SCAN (our DFT code) with the channel's inner planes held. The barriers use this stack's line-up, HSE06 edges for the channel, and dielectric-dependent PBE0 edges for the vibrating glass. The channel is two mirrored halves, whose backs are capped with hydrogen and face each other across a gap.", "check_against_measurements": {"summary": "Barriers for holes were compared with 18 photoemission values from three groups, mostly of simple oxides on GaN. A change of insulator within one group's values was 0.63 eV off, against 1.03 eV for predicting no change, but among the metal oxides alone it was hardly better than predicting no change. Barriers for electrons failed the same check (1.6 eV off, no better than no change), and oxynitrides, the interface's own dipole and the other properties are unchecked.", "properties": {"barrier for holes": {"bar": "missed, with an error in a change of 0.63 eV, where 0.5 was allowed and predicting no change gives 1.03", "least_change_taken_as_resolved": "0.65 eV"}}, "failed": {"barrier for electrons": "an error in a change of 1.63 eV, against a bar of 0.50 and 1.60 for predicting no change"}}, "known_limit": "Against 12 measured cases on GaN and SiC, ten of this method's conduction edges were within about 0.8 eV, as often high as low. MgO's was about 3 eV too low, and that of an oxide of Al and Ti 1.5 eV too high. So a change in the barrier for electrons between insulators was no better than predicting none. Where our DFT code holds a lanthanide's 4f shell in the core, it uses pslibrary's PAW files with an added f projector. That projector was set by agreement with VASP, so a repeat in VASP isn't wholly independent.", "caveats": ["The learned potential treated Er as Y. DFT has Er with its 4f shell in the core, so the edges leave out any 4f levels.", "By our own rule, a cell is partly crystallised if its cations' strongest Bragg peak is over half a perfect crystal's. Glassy ones have 0.15 to 0.4 of it, and some lie between.", "The hybrid's gaps of these glasses can miss those of real films by about 2 eV either way. Silica's is 9.9 eV against a measured 8.9 (Afanas'ev and Stesmans, 2000), and MgO's barriers on GaN are 2.3 eV for holes and 0.1 for electrons, against a measured 1.2 and 2.8 (Supardan and colleagues, 2019)."], "quench_ps": 13.8, "partly_crystallised": false, "strongest_bragg_peak_of_the_cations": 0.187, "barriers_ev": {"electrons": -0.474, "holes": 1.608}, "r2scan_gap_at_one_k_point_ev": 2.423, "largest_force_left_ev_angstrom": 0.106, "structure_from_learned_potential": {"lattice_angstrom": [[9.228, 5.328, 0.0], [-9.228, 5.328, 0.0], [0.0, 0.0, 46.32]], "sites_fractional": [["Si", 0.994, 0.5033, 0.5933], ["Si", 0.1638, 0.8357, 0.5924], ["Si", 0.0054, 0.0054, 0.5901], ["Si", 0.1683, 0.3346, 0.5906], ["Si", 0.3301, 0.6697, 0.5915], ["Si", 0.3346, 0.1719, 0.5889], ["Si", 0.4983, 0.5031, 0.5931], ["Si", 0.6624, 0.8351, 0.5937], ["Si", 0.4959, 0.0069, 0.5925], ["Si", 0.6615, 0.3361, 0.5919], ["Si", 0.8321, 0.6751, 0.5929], ["Si", 0.8323, 0.1694, 0.5916], ["C", 0.1621, 0.6675, 0.5788], ["C", 0.3307, 0.0016, 0.5779], ["C", 0.168, 0.1707, 0.5763], ["C", 0.3327, 0.5039, 0.5784], ["C", 0.4977, 0.8387, 0.579], ["C", 0.5001, 0.3389, 0.5773], ["C", 0.6642, 0.6705, 0.579], ["C", 0.8329, 0.0018, 0.5789], ["C", 0.6649, 0.1697, 0.5787], ["C", 0.8297, 0.5041, 0.5793], ["C", 0.9997, 0.8359, 0.578], ["C", 0.9994, 0.3374, 0.5792], ["Si", 0.1655, 0.6665, 0.5377], ["Si", 0.333, 0.9996, 0.5371], ["Si", 0.1668, 0.1673, 0.5363], ["Si", 0.3336, 0.5009, 0.5375], ["Si", 0.4999, 0.8345, 0.5378], ["Si", 0.5006, 0.335, 0.537], ["Si", 0.6661, 0.6674, 0.538], ["Si", 0.8328, 0.9998, 0.5377], ["Si", 0.666, 0.1668, 0.5375], ["Si", 0.8326, 0.5009, 0.5379], ["Si", 0.9998, 0.8332, 0.5373], ["Si", 0.9998, 0.3343, 0.5376], ["C", 0.1667, 0.5, 0.5238], ["C", 0.3333, 0.8333, 0.5238], ["C", 0.1667, 1.0, 0.5238], ["C", 0.3333, 0.3333, 0.5238], ["C", 0.5, 0.6667, 0.5238], ["C", 0.5, 0.1667, 0.5238], ["C", 0.6667, 0.5, 0.5238], ["C", 0.8333, 0.8333, 0.5238], ["C", 0.6667, 1.0, 0.5238], ["C", 0.8333, 0.3333, 0.5238], ["C", 0.0, 0.6667, 0.5238], ["C", 0.0, 0.1667, 0.5238], ["Si", 0.1667, 0.5, 0.4829], ["Si", 0.3333, 0.8333, 0.4829], ["Si", 0.1667, 1.0, 0.4829], ["Si", 0.3333, 0.3333, 0.4829], ["Si", 0.5, 0.6667, 0.4829], ["Si", 0.5, 0.1667, 0.4829], ["Si", 0.6667, 0.5, 0.4829], ["Si", 0.8333, 0.8333, 0.4829], ["Si", 0.6667, 1.0, 0.4829], ["Si", 0.8333, 0.3333, 0.4829], ["Si", 0.0, 0.6667, 0.4829], ["Si", 0.0, 0.1667, 0.4829], ["C", 0.1667, 0.6667, 0.4693], ["C", 0.3333, 0.0, 0.4693], ["C", 0.1667, 0.1667, 0.4693], ["C", 0.3333, 0.5, 0.4693], ["C", 0.5, 0.8333, 0.4693], ["C", 0.5, 0.3333, 0.4693], ["C", 0.6667, 0.6667, 0.4693], ["C", 0.8333, 0.0, 0.4693], ["C", 0.6667, 0.1667, 0.4693], ["C", 0.8333, 0.5, 0.4693], ["C", 0.0, 0.8333, 0.4693], ["C", 0.0, 0.3333, 0.4693], ["Si", 0.1667, 0.6667, 0.4285], ["Si", 0.3333, 0.0, 0.4285], ["Si", 0.1667, 0.1667, 0.4285], ["Si", 0.3333, 0.5, 0.4285], ["Si", 0.5, 0.8333, 0.4285], ["Si", 0.5, 0.3333, 0.4285], ["Si", 0.6667, 0.6667, 0.4285], ["Si", 0.8333, 0.0, 0.4285], ["Si", 0.6667, 0.1667, 0.4285], ["Si", 0.8333, 0.5, 0.4285], ["Si", 0.0, 0.8333, 0.4285], ["Si", 0.0, 0.3333, 0.4285], ["C", 1.0, 0.5, 0.4151], ["C", 0.1667, 0.8333, 0.4151], ["C", 0.0, 0.0, 0.4151], ["C", 0.1667, 0.3333, 0.4151], ["C", 0.3333, 0.6667, 0.4151], ["C", 0.3333, 0.1667, 0.4151], ["C", 0.5, 0.5, 0.4151], ["C", 0.6667, 0.8333, 0.4151], ["C", 0.5, 1.0, 0.4151], ["C", 0.6667, 0.3333, 0.4151], ["C", 0.8333, 0.6667, 0.4151], ["C", 0.8333, 0.1667, 0.4151], ["Si", 1.0, 0.5, 0.3742], ["Si", 0.1667, 0.8333, 0.3742], ["Si", 0.0, 0.0, 0.3742], ["Si", 0.1667, 0.3333, 0.3742], ["Si", 0.3333, 0.6667, 0.3742], ["Si", 0.3333, 0.1667, 0.3742], ["Si", 0.5, 0.5, 0.3742], ["Si", 0.6667, 0.8333, 0.3742], ["Si", 0.5, 1.0, 0.3742], ["Si", 0.6667, 0.3333, 0.3742], ["Si", 0.8333, 0.6667, 0.3742], ["Si", 0.8333, 0.1667, 0.3742], ["C", 0.1667, 0.6667, 0.3606], ["C", 0.3333, 0.0, 0.3606], ["C", 0.1667, 0.1667, 0.3606], ["C", 0.3333, 0.5, 0.3606], ["C", 0.5, 0.8333, 0.3606], ["C", 0.5, 0.3333, 0.3606], ["C", 0.6667, 0.6667, 0.3606], ["C", 0.8333, 0.0, 0.3606], ["C", 0.6667, 0.1667, 0.3606], ["C", 0.8333, 0.5, 0.3606], ["C", 0.0, 0.8333, 0.3606], ["C", 0.0, 0.3333, 0.3606], ["H", 0.1667, 0.6667, 0.3375], ["H", 0.3333, 0.0, 0.3375], ["H", 0.1667, 0.1667, 0.3375], ["H", 0.3333, 0.5, 0.3375], ["H", 0.5, 0.8333, 0.3375], ["H", 0.5, 0.3333, 0.3375], ["H", 0.6667, 0.6667, 0.3375], ["H", 0.8333, 0.0, 0.3375], ["H", 0.6667, 0.1667, 0.3375], ["H", 0.8333, 0.5, 0.3375], ["H", 0.0, 0.8333, 0.3375], ["H", 0.0, 0.3333, 0.3375], ["Si", 0.0004, 0.5002, 0.9983], ["Si", 0.1642, 0.8335, 0.0007], ["Si", 0.0018, 0.0024, 0.999], ["Si", 0.1709, 0.3381, 0.9985], ["Si", 0.3359, 0.6706, 0.0009], ["Si", 0.3361, 0.171, 0.9996], ["Si", 0.5028, 0.502, 0.0009], ["Si", 0.6675, 0.8349, 0.0012], ["Si", 0.4976, 0.9995, 0.0], ["Si", 0.6692, 0.3345, 0.9993], ["Si", 0.8382, 0.6702, 0.0012], ["Si", 0.8349, 0.1699, 0.9986], ["C", 0.1667, 0.6672, 0.013], ["C", 0.3329, 0.0008, 0.0135], ["C", 0.1683, 0.1701, 0.0127], ["C", 0.3363, 0.5032, 0.0135], ["C", 0.5016, 0.8366, 0.014], ["C", 0.5035, 0.3361, 0.0137], ["C", 0.6692, 0.6688, 0.014], ["C", 0.8342, 0.0028, 0.0127], ["C", 0.6663, 0.1661, 0.0125], ["C", 0.8351, 0.5008, 0.0131], ["C", 0.0014, 0.8362, 0.0144], ["C", 0.0016, 0.3344, 0.0129], ["Si", 0.1662, 0.6662, 0.0541], ["Si", 0.3332, 0.0003, 0.0543], ["Si", 0.1668, 0.1673, 0.0537], ["Si", 0.3334, 0.4999, 0.0543], ["Si", 0.5003, 0.8342, 0.0547], ["Si", 0.5006, 0.3337, 0.0543], ["Si", 0.667, 0.6669, 0.0547], ["Si", 0.8338, 0.001, 0.054], ["Si", 0.6666, 0.1666, 0.0539], ["Si", 0.8337, 0.4998, 0.0541], ["Si", 0.0005, 0.8341, 0.0546], ["Si", 0.0003, 0.3333, 0.0537], ["C", 0.1667, 0.5, 0.0678], ["C", 0.3333, 0.8333, 0.0678], ["C", 0.1667, 1.0, 0.0678], ["C", 0.3333, 0.3333, 0.0678], ["C", 0.5, 0.6667, 0.0678], ["C", 0.5, 0.1667, 0.0678], ["C", 0.6667, 0.5, 0.0678], ["C", 0.8333, 0.8333, 0.0678], ["C", 0.6667, 1.0, 0.0678], ["C", 0.8333, 0.3333, 0.0678], ["C", 0.0, 0.6667, 0.0678], ["C", 0.0, 0.1667, 0.0678], ["Si", 0.1667, 0.5, 0.1087], ["Si", 0.3333, 0.8333, 0.1087], ["Si", 0.1667, 1.0, 0.1087], ["Si", 0.3333, 0.3333, 0.1087], ["Si", 0.5, 0.6667, 0.1087], ["Si", 0.5, 0.1667, 0.1087], ["Si", 0.6667, 0.5, 0.1087], ["Si", 0.8333, 0.8333, 0.1087], ["Si", 0.6667, 1.0, 0.1087], ["Si", 0.8333, 0.3333, 0.1087], ["Si", 0.0, 0.6667, 0.1087], ["Si", 0.0, 0.1667, 0.1087], ["C", 0.1667, 0.6667, 0.1223], ["C", 0.3333, 0.0, 0.1223], ["C", 0.1667, 0.1667, 0.1223], ["C", 0.3333, 0.5, 0.1223], ["C", 0.5, 0.8333, 0.1223], ["C", 0.5, 0.3333, 0.1223], ["C", 0.6667, 0.6667, 0.1223], ["C", 0.8333, 0.0, 0.1223], ["C", 0.6667, 0.1667, 0.1223], ["C", 0.8333, 0.5, 0.1223], ["C", 0.0, 0.8333, 0.1223], ["C", 0.0, 0.3333, 0.1223], ["Si", 0.1667, 0.6667, 0.1631], ["Si", 0.3333, 0.0, 0.1631], ["Si", 0.1667, 0.1667, 0.1631], ["Si", 0.3333, 0.5, 0.1631], ["Si", 0.5, 0.8333, 0.1631], ["Si", 0.5, 0.3333, 0.1631], ["Si", 0.6667, 0.6667, 0.1631], ["Si", 0.8333, 0.0, 0.1631], ["Si", 0.6667, 0.1667, 0.1631], ["Si", 0.8333, 0.5, 0.1631], ["Si", 0.0, 0.8333, 0.1631], ["Si", 0.0, 0.3333, 0.1631], ["C", 1.0, 0.5, 0.1765], ["C", 0.1667, 0.8333, 0.1765], ["C", 0.0, 0.0, 0.1765], ["C", 0.1667, 0.3333, 0.1765], ["C", 0.3333, 0.6667, 0.1765], ["C", 0.3333, 0.1667, 0.1765], ["C", 0.5, 0.5, 0.1765], ["C", 0.6667, 0.8333, 0.1765], ["C", 0.5, 1.0, 0.1765], ["C", 0.6667, 0.3333, 0.1765], ["C", 0.8333, 0.6667, 0.1765], ["C", 0.8333, 0.1667, 0.1765], ["Si", 1.0, 0.5, 0.2174], ["Si", 0.1667, 0.8333, 0.2174], ["Si", 0.0, 0.0, 0.2174], ["Si", 0.1667, 0.3333, 0.2174], ["Si", 0.3333, 0.6667, 0.2174], ["Si", 0.3333, 0.1667, 0.2174], ["Si", 0.5, 0.5, 0.2174], ["Si", 0.6667, 0.8333, 0.2174], ["Si", 0.5, 1.0, 0.2174], ["Si", 0.6667, 0.3333, 0.2174], ["Si", 0.8333, 0.6667, 0.2174], ["Si", 0.8333, 0.1667, 0.2174], ["C", 0.1667, 0.6667, 0.231], ["C", 0.3333, 0.0, 0.231], ["C", 0.1667, 0.1667, 0.231], ["C", 0.3333, 0.5, 0.231], ["C", 0.5, 0.8333, 0.231], ["C", 0.5, 0.3333, 0.231], ["C", 0.6667, 0.6667, 0.231], ["C", 0.8333, 0.0, 0.231], ["C", 0.6667, 0.1667, 0.231], ["C", 0.8333, 0.5, 0.231], ["C", 0.0, 0.8333, 0.231], ["C", 0.0, 0.3333, 0.231], ["H", 0.1667, 0.6667, 0.2541], ["H", 0.3333, 0.0, 0.2541], ["H", 0.1667, 0.1667, 0.2541], ["H", 0.3333, 0.5, 0.2541], ["H", 0.5, 0.8333, 0.2541], ["H", 0.5, 0.3333, 0.2541], ["H", 0.6667, 0.6667, 0.2541], ["H", 0.8333, 0.0, 0.2541], ["H", 0.6667, 0.1667, 0.2541], ["H", 0.8333, 0.5, 0.2541], ["H", 0.0, 0.8333, 0.2541], ["H", 0.0, 0.3333, 0.2541], ["O", 0.9792, 0.0013, 0.7888], ["O", 0.8898, 0.5791, 0.7034], ["O", 0.2804, 0.3745, 0.7297], ["Ga", 0.824, 0.7092, 0.7087], ["Er", 0.9267, 0.395, 0.8588], ["Ga", 0.0389, 0.2075, 0.8846], ["N", 0.3389, 0.914, 0.7943], ["O", 0.1328, 0.3664, 0.7839], ["Ga", 0.3363, 0.8242, 0.7214], ["O", 0.9827, 0.8609, 0.689], ["N", 0.4058, 0.8447, 0.8597], ["N", 0.9995, 0.2217, 0.8446], ["Er", 0.4916, 0.3949, 0.7044], ["Er", 0.4406, 0.651, 0.8684], ["N", 0.7668, 0.7739, 0.7421], ["O", 0.353, 0.6815, 0.9653], ["O", 0.9183, 0.4725, 0.7634], ["Ga", 0.9878, 0.514, 0.7252], ["Ga", 0.761, 0.8955, 0.9], ["N", 0.3517, 0.1745, 0.963], ["O", 0.3937, 0.1289, 0.8475], ["O", 0.9614, 0.0187, 0.8991], ["O", 0.2315, 0.3145, 0.8923], ["N", 0.5079, 0.505, 0.9625], ["Er", 0.0589, 0.2273, 0.7153], ["O", 0.6947, 0.0234, 0.7985], ["O", 0.103, 0.5303, 0.8279], ["Er", 0.6889, 0.1356, 0.7147], ["Er", 0.1507, 0.6459, 0.7859], ["Er", 0.7912, 0.5091, 0.6569], ["O", 0.4923, 0.5051, 0.6281], ["O", 0.032, 0.0173, 0.6252], ["O", 0.6167, 0.4426, 0.7426], ["Ga", 0.5085, 0.8293, 0.9411], ["N", 0.1793, 0.3571, 0.9613], ["O", 0.838, 0.1855, 0.9629], ["Ga", 0.1885, 0.1731, 0.6481], ["Ga", 0.2826, 0.544, 0.7136], ["Er", 0.7984, 0.6204, 0.776], ["N", 0.5217, 0.8899, 0.7409], ["O", 0.6664, 0.3291, 0.9637], ["O", 0.4807, 0.6267, 0.7095], ["Ga", 0.5395, 0.3027, 0.7707], ["Ga", 0.5071, 0.337, 0.9461], ["Er", 0.1806, 0.9889, 0.7731], ["N", 0.1928, 0.6273, 0.7341], ["O", 0.6787, 0.8677, 0.8628], ["O", 0.339, 0.1803, 0.6241], ["O", 0.7237, 0.0188, 0.6812], ["Ga", 0.3075, 0.393, 0.7693], ["N", 0.3043, 0.1613, 0.6792], ["O", 0.2602, 0.9439, 0.7292], ["O", 0.7197, 0.7265, 0.808], ["Ga", 0.1695, 0.0018, 0.7024], ["Ga", 0.5808, 0.9823, 0.8751], ["O", 0.7875, 0.3326, 0.8214], ["O", 0.3543, 0.5069, 0.8288], ["Ga", 0.5249, 0.9782, 0.7773], ["O", 0.8287, 0.1692, 0.6276], ["O", 0.5685, 0.5302, 0.858], ["O", 0.9503, 0.3079, 0.908], ["O", 0.0256, 0.1476, 0.672], ["Ga", 0.3682, 0.9502, 0.8339], ["Ga", 0.3193, 0.0003, 0.9487], ["O", 0.6833, 0.1838, 0.8741], ["Er", 0.8538, 0.2594, 0.7853], ["Ga", 0.6572, 0.0111, 0.6445], ["Ga", 0.4749, 0.1801, 0.6522], ["Er", 0.8656, 0.9119, 0.657], ["O", 0.9321, 0.3422, 0.7025], ["O", 0.6043, 0.4304, 0.8027], ["O", 0.3661, 0.8062, 0.6816], ["O", 0.6748, 0.6072, 0.6807], ["Ga", 0.342, 0.5122, 0.9454], ["Ga", 0.5407, 0.5639, 0.8139], ["Ga", 0.5666, 0.734, 0.7435], ["O", 0.9954, 0.4927, 0.9632], ["O", 0.4293, 0.6478, 0.9164], ["O", 0.3433, 0.238, 0.7752], ["Er", 0.004, 0.8655, 0.9316], ["O", 0.3288, 0.6777, 0.6273], ["N", 0.5549, 0.3397, 0.907], ["O", 0.9961, 0.9941, 0.9644], ["O", 0.1684, 0.8351, 0.6278], ["O", 0.9759, 0.4951, 0.6293], ["O", 0.0297, 0.7556, 0.7812], ["O", 0.4818, 0.9818, 0.9629], ["O", 0.8422, 0.6823, 0.9658], ["Er", 0.4741, 0.645, 0.6587], ["O", 0.6457, 0.3302, 0.6274], ["O", 0.6168, 0.1833, 0.763], ["N", 0.637, 0.9683, 0.9146], ["O", 0.0786, 0.0485, 0.734], ["O", 0.8381, 0.6904, 0.6282], ["Er", 0.3285, 0.183, 0.8893], ["O", 0.4643, 0.5826, 0.7739], ["Ga", 0.3201, 0.8351, 0.6455], ["Er", 0.8196, 0.9558, 0.8232], ["Er", 0.6145, 0.3298, 0.8457], ["Ga", 0.8921, 0.9687, 0.7532], ["O", 0.2337, 0.9781, 0.9133], ["Er", 0.0217, 0.3484, 0.6548], ["Ga", 0.012, 0.3419, 0.9467], ["O", 0.1612, 0.8394, 0.9651], ["O", 0.1692, 0.3186, 0.6259], ["O", 0.6542, 0.8197, 0.9651], ["O", 0.609, 0.2785, 0.6838], ["O", 0.8599, 0.1231, 0.7433], ["O", 0.2321, 0.4629, 0.6778], ["Er", 0.7099, 0.2143, 0.9227], ["Ga", 0.1548, 0.3822, 0.8248], ["N", 0.4893, 0.0171, 0.632], ["Ga", 0.678, 0.6677, 0.9483], ["Ga", 0.6802, 0.5395, 0.8911], ["N", 0.7587, 0.7205, 0.9117], ["O", 0.8089, 0.4964, 0.8732], ["N", 0.6553, 0.8405, 0.6311]]}, "structure_after_r2scan": {"lattice_angstrom": [[9.228, 5.328, 0.0], [-9.228, 5.328, 0.0], [0.0, 0.0, 46.32]], "sites_fractional": [["Si", 0.9944, 0.4985, 0.5938], ["Si", 0.1642, 0.8323, 0.5925], ["Si", 0.0045, 0.0013, 0.5901], ["Si", 0.1671, 0.33, 0.5909], ["Si", 0.3302, 0.6656, 0.5915], ["Si", 0.3342, 0.1689, 0.5892], ["Si", 0.4976, 0.4994, 0.593], ["Si", 0.6622, 0.8305, 0.5938], ["Si", 0.4961, 0.003, 0.5926], ["Si", 0.6612, 0.3327, 0.592], ["Si", 0.8319, 0.6704, 0.5931], ["Si", 0.8321, 0.1658, 0.5919], ["C", 0.1622, 0.6641, 0.5791], ["C", 0.331, 0.9992, 0.578], ["C", 0.1675, 0.1671, 0.5765], ["C", 0.3317, 0.4998, 0.5785], ["C", 0.4978, 0.8352, 0.5791], ["C", 0.4997, 0.3356, 0.5774], ["C", 0.6645, 0.6667, 0.5791], ["C", 0.8325, 0.9987, 0.5791], ["C", 0.6651, 0.1669, 0.5789], ["C", 0.8304, 0.5008, 0.5796], ["C", 0.9993, 0.8322, 0.5782], ["C", 0.999, 0.3336, 0.5794], ["Si", 0.1653, 0.6657, 0.5378], ["Si", 0.333, 0.9992, 0.5373], ["Si", 0.1669, 0.1668, 0.5365], ["Si", 0.3333, 0.5001, 0.5375], ["Si", 0.4999, 0.834, 0.5379], ["Si", 0.5005, 0.3345, 0.5371], ["Si", 0.6662, 0.6667, 0.538], ["Si", 0.8327, 0.9992, 0.5378], ["Si", 0.666, 0.1663, 0.5376], ["Si", 0.8328, 0.5003, 0.538], ["Si", 0.9998, 0.8325, 0.5374], ["Si", 0.9998, 0.3337, 0.5378], ["C", 0.1667, 0.5, 0.5238], ["C", 0.3333, 0.8333, 0.5238], ["C", 0.1667, 1.0, 0.5238], ["C", 0.3333, 0.3333, 0.5238], ["C", 0.5, 0.6667, 0.5238], ["C", 0.5, 0.1667, 0.5238], ["C", 0.6667, 0.5, 0.5238], ["C", 0.8333, 0.8333, 0.5238], ["C", 0.6667, 1.0, 0.5238], ["C", 0.8333, 0.3333, 0.5238], ["C", 0.0, 0.6667, 0.5238], ["C", 0.0, 0.1667, 0.5238], ["Si", 0.1667, 0.5, 0.4829], ["Si", 0.3333, 0.8333, 0.4829], ["Si", 0.1667, 1.0, 0.4829], ["Si", 0.3333, 0.3333, 0.4829], ["Si", 0.5, 0.6667, 0.4829], ["Si", 0.5, 0.1667, 0.4829], ["Si", 0.6667, 0.5, 0.4829], ["Si", 0.8333, 0.8333, 0.4829], ["Si", 0.6667, 1.0, 0.4829], ["Si", 0.8333, 0.3333, 0.4829], ["Si", 0.0, 0.6667, 0.4829], ["Si", 0.0, 0.1667, 0.4829], ["C", 0.1667, 0.6667, 0.4693], ["C", 0.3333, 0.0, 0.4693], ["C", 0.1667, 0.1667, 0.4693], ["C", 0.3333, 0.5, 0.4693], ["C", 0.5, 0.8333, 0.4693], ["C", 0.5, 0.3333, 0.4693], ["C", 0.6667, 0.6667, 0.4693], ["C", 0.8333, 0.0, 0.4693], ["C", 0.6667, 0.1667, 0.4693], ["C", 0.8333, 0.5, 0.4693], ["C", 0.0, 0.8333, 0.4693], ["C", 0.0, 0.3333, 0.4693], ["Si", 0.1667, 0.6667, 0.4285], ["Si", 0.3333, 0.0, 0.4285], ["Si", 0.1667, 0.1667, 0.4285], ["Si", 0.3333, 0.5, 0.4285], ["Si", 0.5, 0.8333, 0.4285], ["Si", 0.5, 0.3333, 0.4285], ["Si", 0.6667, 0.6667, 0.4285], ["Si", 0.8333, 0.0, 0.4285], ["Si", 0.6667, 0.1667, 0.4285], ["Si", 0.8333, 0.5, 0.4285], ["Si", 0.0, 0.8333, 0.4285], ["Si", 0.0, 0.3333, 0.4285], ["C", 1.0, 0.5, 0.4151], ["C", 0.1667, 0.8333, 0.4151], ["C", 0.0, 0.0, 0.4151], ["C", 0.1667, 0.3333, 0.4151], ["C", 0.3333, 0.6667, 0.4151], ["C", 0.3333, 0.1667, 0.4151], ["C", 0.5, 0.5, 0.4151], ["C", 0.6667, 0.8333, 0.4151], ["C", 0.5, 1.0, 0.4151], ["C", 0.6667, 0.3333, 0.4151], ["C", 0.8333, 0.6667, 0.4151], ["C", 0.8333, 0.1667, 0.4151], ["Si", 1.0, 0.5, 0.3742], ["Si", 0.1667, 0.8333, 0.3742], ["Si", 0.0, 0.0, 0.3742], ["Si", 0.1667, 0.3333, 0.3742], ["Si", 0.3333, 0.6667, 0.3742], ["Si", 0.3333, 0.1667, 0.3742], ["Si", 0.5, 0.5, 0.3742], ["Si", 0.6667, 0.8333, 0.3742], ["Si", 0.5, 1.0, 0.3742], ["Si", 0.6667, 0.3333, 0.3742], ["Si", 0.8333, 0.6667, 0.3742], ["Si", 0.8333, 0.1667, 0.3742], ["C", 0.1667, 0.6667, 0.3606], ["C", 0.3333, 0.0, 0.3606], ["C", 0.1667, 0.1667, 0.3606], ["C", 0.3333, 0.5, 0.3606], ["C", 0.5, 0.8333, 0.3606], ["C", 0.5, 0.3333, 0.3606], ["C", 0.6667, 0.6667, 0.3606], ["C", 0.8333, 0.0, 0.3606], ["C", 0.6667, 0.1667, 0.3606], ["C", 0.8333, 0.5, 0.3606], ["C", 0.0, 0.8333, 0.3606], ["C", 0.0, 0.3333, 0.3606], ["H", 0.1667, 0.6667, 0.3375], ["H", 0.3333, 0.0, 0.3375], ["H", 0.1667, 0.1667, 0.3375], ["H", 0.3333, 0.5, 0.3375], ["H", 0.5, 0.8333, 0.3375], ["H", 0.5, 0.3333, 0.3375], ["H", 0.6667, 0.6667, 0.3375], ["H", 0.8333, 0.0, 0.3375], ["H", 0.6667, 0.1667, 0.3375], ["H", 0.8333, 0.5, 0.3375], ["H", 0.0, 0.8333, 0.3375], ["H", 0.0, 0.3333, 0.3375], ["Si", 0.9997, 0.4973, 0.998], ["Si", 0.1631, 0.8305, 0.0007], ["Si", 0.001, 0.9997, 0.9988], ["Si", 0.1692, 0.3345, 0.9982], ["Si", 0.3353, 0.6679, 0.0005], ["Si", 0.335, 0.1674, 0.9993], ["Si", 0.5019, 0.4983, 0.0006], ["Si", 0.6671, 0.8314, 0.0007], ["Si", 0.4978, 0.9971, 0.9996], ["Si", 0.669, 0.3315, 0.9989], ["Si", 0.8382, 0.6681, 0.001], ["Si", 0.8335, 0.1666, 0.9986], ["C", 0.1663, 0.6646, 0.0127], ["C", 0.3327, 0.9981, 0.0132], ["C", 0.1677, 0.1674, 0.0126], ["C", 0.3354, 0.5005, 0.0132], ["C", 0.5015, 0.8341, 0.0136], ["C", 0.5027, 0.333, 0.0134], ["C", 0.6685, 0.6659, 0.0137], ["C", 0.8333, 0.9998, 0.0124], ["C", 0.6657, 0.1639, 0.0124], ["C", 0.8347, 0.4987, 0.0128], ["C", 0.0009, 0.8342, 0.0144], ["C", 0.0005, 0.3317, 0.0127], ["Si", 0.166, 0.6657, 0.054], ["Si", 0.3332, 0.9997, 0.0542], ["Si", 0.1666, 0.1668, 0.0536], ["Si", 0.3333, 0.4995, 0.0541], ["Si", 0.5003, 0.8339, 0.0545], ["Si", 0.5005, 0.3333, 0.0541], ["Si", 0.6669, 0.6663, 0.0545], ["Si", 0.8336, 0.0004, 0.0538], ["Si", 0.6663, 0.166, 0.0538], ["Si", 0.8336, 0.4994, 0.0539], ["Si", 0.0003, 0.8338, 0.0546], ["Si", 0.0001, 0.3328, 0.0536], ["C", 0.1667, 0.5, 0.0678], ["C", 0.3333, 0.8333, 0.0678], ["C", 0.1667, 1.0, 0.0678], ["C", 0.3333, 0.3333, 0.0678], ["C", 0.5, 0.6667, 0.0678], ["C", 0.5, 0.1667, 0.0678], ["C", 0.6667, 0.5, 0.0678], ["C", 0.8333, 0.8333, 0.0678], ["C", 0.6667, 1.0, 0.0678], ["C", 0.8333, 0.3333, 0.0678], ["C", 0.0, 0.6667, 0.0678], ["C", 0.0, 0.1667, 0.0678], ["Si", 0.1667, 0.5, 0.1087], ["Si", 0.3333, 0.8333, 0.1087], ["Si", 0.1667, 1.0, 0.1087], ["Si", 0.3333, 0.3333, 0.1087], ["Si", 0.5, 0.6667, 0.1087], ["Si", 0.5, 0.1667, 0.1087], ["Si", 0.6667, 0.5, 0.1087], ["Si", 0.8333, 0.8333, 0.1087], ["Si", 0.6667, 1.0, 0.1087], ["Si", 0.8333, 0.3333, 0.1087], ["Si", 0.0, 0.6667, 0.1087], ["Si", 0.0, 0.1667, 0.1087], ["C", 0.1667, 0.6667, 0.1223], ["C", 0.3333, 0.0, 0.1223], ["C", 0.1667, 0.1667, 0.1223], ["C", 0.3333, 0.5, 0.1223], ["C", 0.5, 0.8333, 0.1223], ["C", 0.5, 0.3333, 0.1223], ["C", 0.6667, 0.6667, 0.1223], ["C", 0.8333, 0.0, 0.1223], ["C", 0.6667, 0.1667, 0.1223], ["C", 0.8333, 0.5, 0.1223], ["C", 0.0, 0.8333, 0.1223], ["C", 0.0, 0.3333, 0.1223], ["Si", 0.1667, 0.6667, 0.1631], ["Si", 0.3333, 0.0, 0.1631], ["Si", 0.1667, 0.1667, 0.1631], ["Si", 0.3333, 0.5, 0.1631], ["Si", 0.5, 0.8333, 0.1631], ["Si", 0.5, 0.3333, 0.1631], ["Si", 0.6667, 0.6667, 0.1631], ["Si", 0.8333, 0.0, 0.1631], ["Si", 0.6667, 0.1667, 0.1631], ["Si", 0.8333, 0.5, 0.1631], ["Si", 0.0, 0.8333, 0.1631], ["Si", 0.0, 0.3333, 0.1631], ["C", 1.0, 0.5, 0.1765], ["C", 0.1667, 0.8333, 0.1765], ["C", 0.0, 0.0, 0.1765], ["C", 0.1667, 0.3333, 0.1765], ["C", 0.3333, 0.6667, 0.1765], ["C", 0.3333, 0.1667, 0.1765], ["C", 0.5, 0.5, 0.1765], ["C", 0.6667, 0.8333, 0.1765], ["C", 0.5, 1.0, 0.1765], ["C", 0.6667, 0.3333, 0.1765], ["C", 0.8333, 0.6667, 0.1765], ["C", 0.8333, 0.1667, 0.1765], ["Si", 1.0, 0.5, 0.2174], ["Si", 0.1667, 0.8333, 0.2174], ["Si", 0.0, 0.0, 0.2174], ["Si", 0.1667, 0.3333, 0.2174], ["Si", 0.3333, 0.6667, 0.2174], ["Si", 0.3333, 0.1667, 0.2174], ["Si", 0.5, 0.5, 0.2174], ["Si", 0.6667, 0.8333, 0.2174], ["Si", 0.5, 1.0, 0.2174], ["Si", 0.6667, 0.3333, 0.2174], ["Si", 0.8333, 0.6667, 0.2174], ["Si", 0.8333, 0.1667, 0.2174], ["C", 0.1667, 0.6667, 0.231], ["C", 0.3333, 0.0, 0.231], ["C", 0.1667, 0.1667, 0.231], ["C", 0.3333, 0.5, 0.231], ["C", 0.5, 0.8333, 0.231], ["C", 0.5, 0.3333, 0.231], ["C", 0.6667, 0.6667, 0.231], ["C", 0.8333, 0.0, 0.231], ["C", 0.6667, 0.1667, 0.231], ["C", 0.8333, 0.5, 0.231], ["C", 0.0, 0.8333, 0.231], ["C", 0.0, 0.3333, 0.231], ["H", 0.1667, 0.6667, 0.2541], ["H", 0.3333, 0.0, 0.2541], ["H", 0.1667, 0.1667, 0.2541], ["H", 0.3333, 0.5, 0.2541], ["H", 0.5, 0.8333, 0.2541], ["H", 0.5, 0.3333, 0.2541], ["H", 0.6667, 0.6667, 0.2541], ["H", 0.8333, 0.0, 0.2541], ["H", 0.6667, 0.1667, 0.2541], ["H", 0.8333, 0.5, 0.2541], ["H", 0.0, 0.8333, 0.2541], ["H", 0.0, 0.3333, 0.2541], ["O", 0.9733, 0.9722, 0.7892], ["O", 0.8907, 0.5608, 0.7025], ["O", 0.273, 0.3488, 0.7284], ["Ga", 0.8228, 0.6896, 0.7086], ["Er", 0.9062, 0.3606, 0.8577], ["Ga", 0.0326, 0.1882, 0.8844], ["N", 0.3299, 0.8903, 0.7937], ["O", 0.1262, 0.3332, 0.7834], ["Ga", 0.3303, 0.8013, 0.7214], ["O", 0.9773, 0.8436, 0.6886], ["N", 0.404, 0.826, 0.8584], ["N", 0.9899, 0.1967, 0.8443], ["Er", 0.4951, 0.3814, 0.7044], ["Er", 0.4408, 0.636, 0.8681], ["N", 0.7612, 0.7503, 0.742], ["O", 0.3523, 0.676, 0.9647], ["O", 0.9121, 0.4436, 0.7631], ["Ga", 0.9826, 0.4908, 0.7251], ["Ga", 0.7557, 0.8767, 0.8994], ["N", 0.3497, 0.1681, 0.9626], ["O", 0.3866, 0.1091, 0.848], ["O", 0.956, 0.0001, 0.8992], ["O", 0.2257, 0.2947, 0.8911], ["N", 0.5063, 0.4976, 0.962], ["Er", 0.0499, 0.203, 0.7158], ["O", 0.6911, 0.997, 0.7973], ["O", 0.0731, 0.4912, 0.8246], ["Er", 0.6907, 0.1184, 0.7155], ["Er", 0.1347, 0.6189, 0.7849], ["Er", 0.7923, 0.4988, 0.6564], ["O", 0.4904, 0.5003, 0.6281], ["O", 0.0281, 0.0088, 0.6254], ["O", 0.6131, 0.4207, 0.7428], ["Ga", 0.5062, 0.8195, 0.9409], ["N", 0.1761, 0.3512, 0.9609], ["O", 0.8346, 0.1793, 0.9628], ["Ga", 0.1864, 0.1627, 0.6486], ["Ga", 0.2772, 0.5195, 0.7132], ["Er", 0.7847, 0.6, 0.7762], ["N", 0.5159, 0.8664, 0.7406], ["O", 0.6659, 0.323, 0.9632], ["O", 0.4758, 0.6035, 0.7089], ["Ga", 0.5351, 0.2788, 0.7709], ["Ga", 0.5061, 0.3288, 0.9458], ["Er", 0.1718, 0.9617, 0.7722], ["N", 0.1882, 0.6033, 0.7341], ["O", 0.6743, 0.8493, 0.8622], ["O", 0.3389, 0.1765, 0.6246], ["O", 0.7209, 0.0054, 0.6819], ["Ga", 0.3002, 0.3633, 0.7682], ["N", 0.3011, 0.1432, 0.6794], ["O", 0.2501, 0.9183, 0.7292], ["O", 0.7089, 0.7037, 0.8076], ["Ga", 0.1655, 0.9831, 0.7023], ["Ga", 0.5758, 0.966, 0.8748], ["O", 0.7637, 0.2941, 0.8212], ["O", 0.3439, 0.4937, 0.8291], ["Ga", 0.5183, 0.9538, 0.777], ["O", 0.8279, 0.1625, 0.628], ["O", 0.5599, 0.5098, 0.8575], ["O", 0.9405, 0.2903, 0.9076], ["O", 0.0224, 0.1335, 0.6725], ["Ga", 0.3622, 0.9313, 0.8333], ["Ga", 0.3161, 0.9931, 0.9488], ["O", 0.6772, 0.1681, 0.8745], ["Er", 0.8453, 0.2367, 0.7859], ["Ga", 0.6579, 0.0024, 0.645], ["Ga", 0.4733, 0.1689, 0.6524], ["Er", 0.8651, 0.8957, 0.6562], ["O", 0.9275, 0.3183, 0.7029], ["O", 0.5949, 0.4073, 0.8028], ["O", 0.3626, 0.7914, 0.6815], ["O", 0.6723, 0.5858, 0.6809], ["Ga", 0.3402, 0.5047, 0.9453], ["Ga", 0.5285, 0.5402, 0.814], ["Ga", 0.5609, 0.7102, 0.7429], ["O", 0.9948, 0.4873, 0.9628], ["O", 0.4234, 0.6351, 0.9151], ["O", 0.3371, 0.2084, 0.7735], ["Er", 0.0015, 0.86, 0.9325], ["O", 0.3307, 0.6714, 0.6274], ["N", 0.5495, 0.3229, 0.9065], ["O", 0.9959, 0.9916, 0.9641], ["O", 0.1702, 0.8305, 0.6279], ["O", 0.9762, 0.4843, 0.6298], ["O", 0.0171, 0.7281, 0.7793], ["O", 0.4821, 0.9781, 0.9623], ["O", 0.8431, 0.681, 0.9656], ["Er", 0.4699, 0.6347, 0.6584], ["O", 0.6457, 0.3263, 0.6276], ["O", 0.6139, 0.1607, 0.7631], ["N", 0.6342, 0.9542, 0.9139], ["O", 0.072, 0.027, 0.7341], ["O", 0.8369, 0.682, 0.6287], ["Er", 0.3246, 0.1676, 0.8895], ["O", 0.4575, 0.553, 0.7733], ["Ga", 0.3205, 0.8273, 0.6455], ["Er", 0.8117, 0.9311, 0.8226], ["Er", 0.6041, 0.3098, 0.8458], ["Ga", 0.8861, 0.9453, 0.7537], ["O", 0.2286, 0.9679, 0.9134], ["Er", 0.0193, 0.3346, 0.6554], ["Ga", 0.0084, 0.335, 0.9463], ["O", 0.1576, 0.8344, 0.965], ["O", 0.1635, 0.3087, 0.6263], ["O", 0.6531, 0.8121, 0.9646], ["O", 0.6069, 0.2657, 0.6838], ["O", 0.8538, 0.1, 0.7435], ["O", 0.2295, 0.4527, 0.6765], ["Er", 0.7057, 0.1952, 0.9234], ["Ga", 0.1447, 0.3583, 0.8242], ["N", 0.4899, 0.0092, 0.6322], ["Ga", 0.6769, 0.6588, 0.948], ["Ga", 0.6772, 0.5217, 0.8904], ["N", 0.755, 0.7032, 0.911], ["O", 0.7995, 0.4756, 0.8705], ["N", 0.6557, 0.8324, 0.6314]]}, "definitions": "The barrier for holes is the channel's valence edge less the insulator's, and that for electrons is the insulator's conduction edge less the channel's. By our own rule, the glass's valence edge passes over one filled level for every 20 anions, which in oxides usually puts it 0.2 to 0.7 eV under the highest, and with nitrogen can put it further. Its conduction edge passes over up to as many empty levels that are spread over fewer than ten atoms.", "run_times": ["r²SCAN and HSE06 on the channel's crystal in our DFT code (8 atoms): 8 s on 16 vCPUs (Intel Xeon).", "melt, quench and vibrations of the glass with PET-MAD, 6 runs (118 atoms): 2,318 to 2,436 s each on 4 vCPUs (AMD EPYC).", "r²SCAN relaxation of the glass in our DFT code, 6 runs (118 atoms): 229 to 570 s each on 16 vCPUs (AMD EPYC, Intel Xeon).", "levels of the glass in our DFT code, once with HSE06 and twice with dielectric-dependent PBE0, 6 runs (118 atoms): 442 to 750 s each on 16 vCPUs (AMD EPYC, Intel Xeon).", "melt and quench of the insulator on the channel with PET-MAD, 10 runs (285 atoms): 1,213 to 3,569 s each on 16 vCPUs (AMD EPYC).", "r²SCAN relaxation of the stack in our DFT code, 10 runs (381 atoms): 244 to 696 s each on 16 vCPUs (AMD EPYC, Intel Xeon)."]}